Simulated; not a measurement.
{"formula": "ZnGaCr4S8", "space_group": "F-43m", "property": "phonon-limited electrical resistivity", "method": {"name": "Harmonic phonons and their coupling to each spin's electrons by linear response in PBEsol, without spin–orbit coupling, and then the Boltzmann equation with the spins held in the ground state's order, whose result our own script scales to the converged plasma energies", "program": "dft", "known_error": "It leaves out magnons and disorder of the spins, and in our tests it gave 0.24 to 0.79 times the measured resistivities of seven magnets that are ordered at 300 K, and Fe's current a polarisation of 21%, against 77% measured in a film (arXiv:2412.20531)."}, "notes": ["The mesh of phonons stands for a supercell 14 Å wide.", "The current is shared between the spins by Ziman's formula, as if only phonons scattered, and no collision flipped a spin.", "Magnons and disorder of the spins are left out. They add to the resistivity and mix the two spins' currents, the more so the nearer the ordering temperature is, which isn't calculated here.", "A magnet's phonons are interpolated plainly, with no correction from the mesh for the Fermi surface, which can put λ a fifth or more off.", "These numbers are for spins that are held in order, which can itself make directions differ. If the real crystal orders only below 300 K, or not at all, then at 300 K its current isn't polarised, and any disordered moments may scatter more than the phonons do.", "It's in PBEsol since we don't run r²SCAN's linear response on magnets.", "The remaining notes are on the crystal's structure and ground state.", "Without a U, r²SCAN can turn an insulating sulfide or selenide with moments into a metal, as r²SCAN did GaV₄S₈ in our tests, though most such metals had no gap in HSE06 either.", "r²SCAN can give a metal moments that are too large, or that the real one lacks, and can choose the wrong order."], "caution": "Some of these results are doubtful; see the notes after them.", "structure": {"cell": {"a": 10.022}, "sites": [["Zn", "4a", 0, 0, 0], ["Ga", "4c", 0.25, 0.25, 0.25], ["Cr", "16e", 0.6268, 0.6268, 0.6268], ["S", "16e", 0.3837, 0.3837, 0.3837], ["S", "16e", 0.866, 0.866, 0.866]], "relaxed_in": "r²SCAN", "starting_structure": "a guess, made by putting other elements into another crystal's structure, and relaxing or resizing it with learned potentials"}, "values": {"resistivity_300K_microohm_cm": 68, "current_weighted_mean_free_path_300K_nm": 7.4, "currents_spin_polarisation_towards_the_majority_percent": -100, "carriers_by_spin": {"majority": {"has_next_to_no_states_at_fermi_level": true}, "minority": {"plasma_energy_eV": 1.9, "states_at_fermi_level_per_eV_per_atom": 0.19, "electron_phonon_coupling_lambda": 0.23, "transport_electron_phonon_coupling": 0.26}}}, "ground_state": {"method": "r²SCAN", "program": "dft", "energy_above_hull_meV_per_atom": 17, "magnetic_order": "ferromagnetic"}, "notes_on_the_results": {"notes": ["The values aren't for the structure given, but for the one to which it relaxes again in PBEsol, where its volume is 4.9% smaller. The moments within its atoms' spheres are 15% below the ground state's, and its net moment is 11.00 μB per formula unit, against the ground state's 12.29.", "Any mean free path isn't scaled to the converged plasma energies, and its convergence wasn't checked. With an eighth of the points on the mesh for the Fermi surface, the resistivity differs by 28%. For any spin that carries much of the current, the full mesh's density of states is within 3% of the converged one. The phonons' own mesh wasn't refined.", "The remaining notes are on the crystal's structure and ground state.", "The ground state's Fermi level lies about 1.3 eV above a gap of about 0.4 eV, with 1 electron between them for every 14 atoms."]}, "run_times": {"this_property": ["PBEsol single point, 2 runs (14 atoms, spin-polarised): 8 s (4×4×4 k-mesh) and 12 s (7×7×7 k-mesh) on 4 vCPUs (AMD EPYC).", "PBEsol relaxation (14 atoms, 6×6×6 k-mesh, spin-polarised, 5 steps): 6 s on 16 vCPUs (AMD EPYC).", "PBEsol DFPT electron–phonon coupling with its ground state and Boltzmann resistivity (14 atoms, 4×4×4 k-mesh, 2×2×2 q-mesh, 12×12×12 fine k- and q-mesh, spin-polarised): 13 min on 60 vCPUs (Intel Xeon).", "Together these used 13 vCPU-hours."]}}